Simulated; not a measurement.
{"series": "Ions by the loss of NEtMe from MCl2(NEtMe), in the gas", "what_changes": "the central atom, M", "about": "These values are gathered from the members' own records, and the series may have further members that aren't given here. A pair of members is compared in the methods that have both. The methods disagree on it if two put it in opposite orders, each by more than any stated margin, and it's otherwise too close to tell if one is within that margin. Signs are counted likewise. A percentage is null where the mean size is within the margin. Agreement between methods doesn't show that they're right.", "quantities": [{"quantity": "the threshold at 0 K of dissociative attachment, with the electron on what is lost, in eV", "methods_and_checks": ["A threshold is the least energy that an electron has to bring for the parts at rest, with no barrier or resonance calculated, and a negative one means that the step gives out energy. Single points in PySCF, in a triple-zeta basis with diffuse functions (quadruple zeta for CCSD(T)), on ωB97X-D3(BJ) structures, with a shared spin–orbit shift and, unless the value is vertical, zero-point energy. A member may never have been made. Each ion has the lowest form that any start reached. Other isomers weren't searched for, and may lie lower. Thresholds of attachment aren't checked against measurements."], "members": [{"member": "e⁻ + ScCl2(NEtMe) → ScCl2 + NEtMe⁻", "note": "ωB97M-V is 0.46 eV from CCSD(T) for this value, so the main value is unsure.", "ωB97M-V": 3.21, "PBE0-D3(BJ)": 3.35, "r²SCAN-D4": 3.28, "B2GP-PLYP-D3(BJ)": 3.52, "CCSD(T)": 3.67}, {"member": "e⁻ + YCl2(NEtMe) → YCl2 + NEtMe⁻", "ωB97M-V": 3.23, "PBE0-D3(BJ)": 3.17, "r²SCAN-D4": 3.1, "B2GP-PLYP-D3(BJ)": 3.22, "CCSD(T)": 3.26}, {"member": "e⁻ + LaCl2(NEtMe) → LaCl2 + NEtMe⁻", "ωB97M-V": 3.27, "PBE0-D3(BJ)": 3.16, "r²SCAN-D4": 3.04, "B2GP-PLYP-D3(BJ)": 3.23, "CCSD(T)": 3.25}, {"member": "e⁻ + TiCl2(NEtMe) → TiCl2 + NEtMe⁻", "ωB97M-V": 2.74, "PBE0-D3(BJ)": 2.86, "r²SCAN-D4": 2.96, "B2GP-PLYP-D3(BJ)": 2.94, "CCSD(T)": 3.07}, {"member": "e⁻ + ZrCl2(NEtMe) → ZrCl2 + NEtMe⁻", "ωB97M-V": 3.51, "PBE0-D3(BJ)": 3.51, "r²SCAN-D4": 3.44, "B2GP-PLYP-D3(BJ)": 3.65, "CCSD(T)": 3.63}, {"member": "e⁻ + HfCl2(NEtMe) → HfCl2 + NEtMe⁻", "note": "In the reference determinant of CCSD(T), HfCl2 is a mixture of spins (⟨S²⟩ is 0.51, against 0.00 for a pure singlet), which makes CCSD(T) and B2GP-PLYP-D3(BJ) less sure.", "ωB97M-V": 3.34, "PBE0-D3(BJ)": 3.58, "r²SCAN-D4": 3.62, "B2GP-PLYP-D3(BJ)": 3.62, "CCSD(T)": 3.46}, {"member": "e⁻ + BCl2(NEtMe) → BCl2 + NEtMe⁻", "ωB97M-V": 4.83, "PBE0-D3(BJ)": 4.67, "r²SCAN-D4": 4.42, "B2GP-PLYP-D3(BJ)": 4.75, "CCSD(T)": 4.76}, {"member": "e⁻ + AlCl2(NEtMe) → AlCl2 + NEtMe⁻", "ωB97M-V": 3.45, "PBE0-D3(BJ)": 3.25, "r²SCAN-D4": 3.15, "B2GP-PLYP-D3(BJ)": 3.41, "CCSD(T)": 3.43}, {"member": "e⁻ + GaCl2(NEtMe) → GaCl2 + NEtMe⁻", "ωB97M-V": 2.54, "PBE0-D3(BJ)": 2.49, "r²SCAN-D4": 2.37, "B2GP-PLYP-D3(BJ)": 2.66, "CCSD(T)": 2.7}, {"member": "e⁻ + InCl2(NEtMe) → InCl2 + NEtMe⁻", "ωB97M-V": 1.81, "PBE0-D3(BJ)": 1.71, "r²SCAN-D4": 1.59, "B2GP-PLYP-D3(BJ)": 1.84, "CCSD(T)": 1.87}, {"member": "e⁻ + SiCl2(NEtMe) → SiCl2 + NEtMe⁻", "ωB97M-V": 1.53, "PBE0-D3(BJ)": 1.81, "r²SCAN-D4": 1.81, "B2GP-PLYP-D3(BJ)": 1.75, "CCSD(T)": 1.65}, {"member": "e⁻ + GeCl2(NEtMe) → GeCl2 + NEtMe⁻", "ωB97M-V": 0.56, "PBE0-D3(BJ)": 0.74, "r²SCAN-D4": 0.73, "B2GP-PLYP-D3(BJ)": 0.72, "CCSD(T)": 0.66}, {"member": "e⁻ + SnCl2(NEtMe) → SnCl2 + NEtMe⁻", "ωB97M-V": 0.47, "PBE0-D3(BJ)": 0.56, "r²SCAN-D4": 0.58, "B2GP-PLYP-D3(BJ)": 0.49, "CCSD(T)": 0.45}, {"member": "e⁻ + PCl2(NEtMe) → PCl2 + NEtMe⁻", "ωB97M-V": 2.55, "PBE0-D3(BJ)": 2.44, "r²SCAN-D4": 2.27, "B2GP-PLYP-D3(BJ)": 2.51, "CCSD(T)": 2.52}, {"member": "e⁻ + AsCl2(NEtMe) → AsCl2 + NEtMe⁻", "ωB97M-V": 1.96, "PBE0-D3(BJ)": 1.95, "r²SCAN-D4": 1.81, "B2GP-PLYP-D3(BJ)": 2.02, "CCSD(T)": 2.01}, {"member": "e⁻ + SbCl2(NEtMe) → SbCl2 + NEtMe⁻", "ωB97M-V": 1.78, "PBE0-D3(BJ)": 1.79, "r²SCAN-D4": 1.66, "B2GP-PLYP-D3(BJ)": 1.86, "CCSD(T)": 1.84}], "agreement": {"margin": 0.05, "all methods": {"on_each_member's_sign": {"agree": 16, "disagree": 0}, "on_each_pair's_order": {"agree": 106, "disagree": 7, "too_close_to_tell": 7}}, "PBE0-D3(BJ) against ωB97M-V": {"on_each_member's_sign": {"agree": 16, "disagree": 0}, "on_each_pair's_order": {"agree": 110, "disagree": 5, "too_close_to_tell": 5}, "mean_difference": 0.0163, "mean_absolute_difference_as_percent_of_the_mean_size": 4.6, "mean_absolute_difference_in_changes_between_members_as_percent_of_their_mean_size": 12.9}, "r²SCAN-D4 against ωB97M-V": {"on_each_member's_sign": {"agree": 16, "disagree": 0}, "on_each_pair's_order": {"agree": 108, "disagree": 6, "too_close_to_tell": 6}, "mean_difference": -0.0594, "mean_absolute_difference_as_percent_of_the_mean_size": 7.9, "mean_absolute_difference_in_changes_between_members_as_percent_of_their_mean_size": 19.5}, "B2GP-PLYP-D3(BJ) against ωB97M-V": {"on_each_member's_sign": {"agree": 16, "disagree": 0}, "on_each_pair's_order": {"agree": 112, "disagree": 3, "too_close_to_tell": 5}, "mean_difference": 0.0881, "mean_absolute_difference_as_percent_of_the_mean_size": 4.5, "mean_absolute_difference_in_changes_between_members_as_percent_of_their_mean_size": 10.9}, "CCSD(T) against ωB97M-V": {"on_each_member's_sign": {"agree": 16, "disagree": 0}, "on_each_pair's_order": {"agree": 111, "disagree": 3, "too_close_to_tell": 6}, "mean_difference": 0.0906, "mean_absolute_difference_as_percent_of_the_mean_size": 4.3, "mean_absolute_difference_in_changes_between_members_as_percent_of_their_mean_size": 11.1}}}, {"quantity": "the threshold at 0 K of dissociative ionisation, in eV", "methods_and_checks": ["A threshold is the least energy that an electron has to bring for the parts at rest, with no barrier or resonance calculated, and a negative one means that the step gives out energy. Single points in PySCF, in a triple-zeta basis with diffuse functions (quadruple zeta for CCSD(T)), on ωB97X-D3(BJ) structures, with a shared spin–orbit shift and, unless the value is vertical, zero-point energy. A member may never have been made. Each ion has the lowest form that any start reached. Other isomers weren't searched for, and may lie lower. The check that follows covers only the members that are marked as within it. On 16 measured thresholds of dissociative ionisation (of halomethanes, three hydrides and three carbonyls), ωB97M-V is off by a mean of 0.25 eV (2.1%), which passes the limit of 3% that was set beforehand, as do its trends."], "members": [{"member": "e⁻ + ScCl2(NEtMe) → ScCl2⁺ + NEtMe + 2 e⁻", "ωB97M-V": 10.95, "PBE0-D3(BJ)": 10.86, "r²SCAN-D4": 10.72, "B2GP-PLYP-D3(BJ)": 11.1, "CCSD(T)": 11.22}, {"member": "e⁻ + YCl2(NEtMe) → YCl2⁺ + NEtMe + 2 e⁻", "ωB97M-V": 10.36, "PBE0-D3(BJ)": 10.23, "r²SCAN-D4": 10.13, "B2GP-PLYP-D3(BJ)": 10.42, "CCSD(T)": 10.53}, {"member": "e⁻ + LaCl2(NEtMe) → LaCl2⁺ + NEtMe + 2 e⁻", "ωB97M-V": 9.69, "PBE0-D3(BJ)": 9.59, "r²SCAN-D4": 9.47, "B2GP-PLYP-D3(BJ)": 9.75, "CCSD(T)": 9.82}, {"member": "e⁻ + ZrCl2(NEtMe) → ZrCl2⁺ + NEtMe + 2 e⁻", "ωB97M-V": 11.28, "PBE0-D3(BJ)": 11.22, "r²SCAN-D4": 11.15, "B2GP-PLYP-D3(BJ)": 11.45, "CCSD(T)": 11.52}, {"member": "e⁻ + HfCl2(NEtMe) → HfCl2⁺ + NEtMe + 2 e⁻", "ωB97M-V": 11.58, "PBE0-D3(BJ)": 11.48, "r²SCAN-D4": 11.47, "B2GP-PLYP-D3(BJ)": 11.65, "CCSD(T)": 11.7}, {"member": "e⁻ + BCl2(NEtMe) → BCl2⁺ + NEtMe + 2 e⁻", "ωB97M-V": 12.6, "PBE0-D3(BJ)": 12.6, "r²SCAN-D4": 12.41, "B2GP-PLYP-D3(BJ)": 12.62, "CCSD(T)": 12.73}, {"member": "e⁻ + AlCl2(NEtMe) → AlCl2⁺ + NEtMe + 2 e⁻", "ωB97M-V": 11.75, "PBE0-D3(BJ)": 11.69, "r²SCAN-D4": 11.61, "B2GP-PLYP-D3(BJ)": 11.8, "CCSD(T)": 11.88}, {"member": "e⁻ + GaCl2(NEtMe) → GaCl2⁺ + NEtMe + 2 e⁻", "ωB97M-V": 11.23, "PBE0-D3(BJ)": 11.16, "r²SCAN-D4": 11.15, "B2GP-PLYP-D3(BJ)": 11.33, "CCSD(T)": 11.44}, {"member": "e⁻ + InCl2(NEtMe) → InCl2⁺ + NEtMe + 2 e⁻", "ωB97M-V": 10.47, "PBE0-D3(BJ)": 10.34, "r²SCAN-D4": 10.33, "B2GP-PLYP-D3(BJ)": 10.54, "CCSD(T)": 10.61}, {"member": "e⁻ + SiCl2(NEtMe) → SiCl2⁺ + NEtMe + 2 e⁻", "ωB97M-V": 11.72, "PBE0-D3(BJ)": 11.76, "r²SCAN-D4": 11.64, "B2GP-PLYP-D3(BJ)": 11.82, "CCSD(T)": 11.9}, {"member": "e⁻ + GeCl2(NEtMe) → GeCl2⁺ + NEtMe + 2 e⁻", "ωB97M-V": 11.25, "PBE0-D3(BJ)": 11.26, "r²SCAN-D4": 11.23, "B2GP-PLYP-D3(BJ)": 11.38, "CCSD(T)": 11.44}, {"member": "e⁻ + SnCl2(NEtMe) → SnCl2⁺ + NEtMe + 2 e⁻", "ωB97M-V": 10.97, "PBE0-D3(BJ)": 10.89, "r²SCAN-D4": 10.9, "B2GP-PLYP-D3(BJ)": 11.04, "CCSD(T)": 11.08}, {"member": "e⁻ + PCl2(NEtMe) → PCl2⁺ + NEtMe + 2 e⁻", "ωB97M-V": 11.61, "PBE0-D3(BJ)": 11.64, "r²SCAN-D4": 11.46, "B2GP-PLYP-D3(BJ)": 11.67, "CCSD(T)": 11.73}, {"member": "e⁻ + AsCl2(NEtMe) → AsCl2⁺ + NEtMe + 2 e⁻", "ωB97M-V": 11.13, "PBE0-D3(BJ)": 11.11, "r²SCAN-D4": 10.98, "B2GP-PLYP-D3(BJ)": 11.2, "CCSD(T)": 11.25}, {"member": "e⁻ + SbCl2(NEtMe) → SbCl2⁺ + NEtMe + 2 e⁻", "ωB97M-V": 10.68, "PBE0-D3(BJ)": 10.61, "r²SCAN-D4": 10.49, "B2GP-PLYP-D3(BJ)": 10.71, "CCSD(T)": 10.75}], "agreement": {"margin": 0.05, "all methods": {"on_each_member's_sign": {"agree": 15, "disagree": 0}, "on_each_pair's_order": {"agree": 96, "disagree": 2, "too_close_to_tell": 7}}, "PBE0-D3(BJ) against ωB97M-V": {"on_each_member's_sign": {"agree": 15, "disagree": 0}, "on_each_pair's_order": {"agree": 97, "disagree": 0, "too_close_to_tell": 8}, "mean_difference": -0.0553, "mean_absolute_difference_as_percent_of_the_mean_size": 0.6, "mean_absolute_difference_in_changes_between_members_as_percent_of_their_mean_size": 8.1}, "r²SCAN-D4 against ωB97M-V": {"on_each_member's_sign": {"agree": 15, "disagree": 0}, "on_each_pair's_order": {"agree": 99, "disagree": 0, "too_close_to_tell": 6}, "mean_difference": -0.142, "mean_absolute_difference_as_percent_of_the_mean_size": 1.3, "mean_absolute_difference_in_changes_between_members_as_percent_of_their_mean_size": 9.3}, "B2GP-PLYP-D3(BJ) against ωB97M-V": {"on_each_member's_sign": {"agree": 15, "disagree": 0}, "on_each_pair's_order": {"agree": 99, "disagree": 0, "too_close_to_tell": 6}, "mean_difference": 0.0807, "mean_absolute_difference_as_percent_of_the_mean_size": 0.7, "mean_absolute_difference_in_changes_between_members_as_percent_of_their_mean_size": 6.0}, "CCSD(T) against ωB97M-V": {"on_each_member's_sign": {"agree": 15, "disagree": 0}, "on_each_pair's_order": {"agree": 98, "disagree": 0, "too_close_to_tell": 7}, "mean_difference": 0.155, "mean_absolute_difference_as_percent_of_the_mean_size": 1.4, "mean_absolute_difference_in_changes_between_members_as_percent_of_their_mean_size": 7.7}}}, {"quantity": "the threshold at 0 K of dissociative attachment, with the electron on what remains, in eV", "methods_and_checks": ["A threshold is the least energy that an electron has to bring for the parts at rest, with no barrier or resonance calculated, and a negative one means that the step gives out energy. Single points in PySCF, in a triple-zeta basis with diffuse functions (quadruple zeta for CCSD(T)), on ωB97X-D3(BJ) structures, with a shared spin–orbit shift and, unless the value is vertical, zero-point energy. A member may never have been made. Each ion has the lowest form that any start reached. Other isomers weren't searched for, and may lie lower. Thresholds of attachment aren't checked against measurements."], "members": [{"member": "e⁻ + ScCl2(NEtMe) → ScCl2⁻ + NEtMe", "note": "In the reference determinant of CCSD(T), ScCl2⁻ is a mixture of spins (⟨S²⟩ is 0.34, against 0.00 for a pure singlet), which makes CCSD(T) less sure.", "ωB97M-V": 2.21, "PBE0-D3(BJ)": 2.34, "r²SCAN-D4": 2.34, "B2GP-PLYP-D3(BJ)": 2.46, "CCSD(T)": 2.54}, {"member": "e⁻ + YCl2(NEtMe) → YCl2⁻ + NEtMe", "ωB97M-V": 2.21, "PBE0-D3(BJ)": 2.3, "r²SCAN-D4": 2.41, "B2GP-PLYP-D3(BJ)": 2.27, "CCSD(T)": 2.25}, {"member": "e⁻ + LaCl2(NEtMe) → LaCl2⁻ + NEtMe", "ωB97M-V": 2.56, "PBE0-D3(BJ)": 2.53, "r²SCAN-D4": 2.35, "B2GP-PLYP-D3(BJ)": 2.53, "CCSD(T)": 2.43}, {"member": "e⁻ + ZrCl2(NEtMe) → ZrCl2⁻ + NEtMe", "ωB97M-V": 2.52, "PBE0-D3(BJ)": 2.73, "r²SCAN-D4": 2.62, "B2GP-PLYP-D3(BJ)": 2.75, "CCSD(T)": 2.68}, {"member": "e⁻ + HfCl2(NEtMe) → HfCl2⁻ + NEtMe", "ωB97M-V": 2.66, "PBE0-D3(BJ)": 2.79, "r²SCAN-D4": 2.89, "B2GP-PLYP-D3(BJ)": 2.84, "CCSD(T)": 2.74}, {"member": "e⁻ + BCl2(NEtMe) → BCl2⁻ + NEtMe", "ωB97M-V": 3.97, "PBE0-D3(BJ)": 3.99, "r²SCAN-D4": 3.84, "B2GP-PLYP-D3(BJ)": 4.09, "CCSD(T)": 3.96}, {"member": "e⁻ + AlCl2(NEtMe) → AlCl2⁻ + NEtMe", "ωB97M-V": 1.59, "PBE0-D3(BJ)": 1.52, "r²SCAN-D4": 1.57, "B2GP-PLYP-D3(BJ)": 1.74, "CCSD(T)": 1.71}, {"member": "e⁻ + GaCl2(NEtMe) → GaCl2⁻ + NEtMe", "ωB97M-V": -0.01, "PBE0-D3(BJ)": 0.0, "r²SCAN-D4": -0.07, "B2GP-PLYP-D3(BJ)": 0.2, "CCSD(T)": 0.23}, {"member": "e⁻ + InCl2(NEtMe) → InCl2⁻ + NEtMe", "ωB97M-V": -0.93, "PBE0-D3(BJ)": -1.01, "r²SCAN-D4": -1.11, "B2GP-PLYP-D3(BJ)": -0.93, "CCSD(T)": -0.86}, {"member": "e⁻ + SiCl2(NEtMe) → SiCl2⁻ + NEtMe", "ωB97M-V": 1.02, "PBE0-D3(BJ)": 1.0, "r²SCAN-D4": 0.97, "B2GP-PLYP-D3(BJ)": 1.15, "CCSD(T)": 1.12}, {"member": "e⁻ + GeCl2(NEtMe) → GeCl2⁻ + NEtMe", "ωB97M-V": -0.3, "PBE0-D3(BJ)": -0.25, "r²SCAN-D4": -0.29, "B2GP-PLYP-D3(BJ)": -0.13, "CCSD(T)": -0.15}, {"member": "e⁻ + SnCl2(NEtMe) → SnCl2⁻ + NEtMe", "ωB97M-V": -0.57, "PBE0-D3(BJ)": -0.56, "r²SCAN-D4": -0.57, "B2GP-PLYP-D3(BJ)": -0.5, "CCSD(T)": -0.51}, {"member": "e⁻ + PCl2(NEtMe) → PCl2⁻ + NEtMe", "ωB97M-V": 1.49, "PBE0-D3(BJ)": 1.46, "r²SCAN-D4": 1.35, "B2GP-PLYP-D3(BJ)": 1.54, "CCSD(T)": 1.51}, {"member": "e⁻ + AsCl2(NEtMe) → AsCl2⁻ + NEtMe", "note": "The methods disagree on the spin of AsCl2⁻: the triplet is lower in r²SCAN-D4, by up to 0.04 eV. The relaxed AsCl2⁻ is taken as the singlet in every method.", "ωB97M-V": 0.76, "PBE0-D3(BJ)": 0.79, "r²SCAN-D4": 0.71, "B2GP-PLYP-D3(BJ)": 0.89, "CCSD(T)": 0.85}, {"member": "e⁻ + SbCl2(NEtMe) → SbCl2⁻ + NEtMe", "note": "The methods disagree on the spin of SbCl2⁻: the triplet is lower in PBE0-D3(BJ) and r²SCAN-D4, by up to 0.10 eV. The relaxed SbCl2⁻ is taken as the singlet in every method.", "ωB97M-V": 0.47, "PBE0-D3(BJ)": 0.49, "r²SCAN-D4": 0.43, "B2GP-PLYP-D3(BJ)": 0.61, "CCSD(T)": 0.58}], "agreement": {"margin": 0.05, "all methods": {"on_each_member's_sign": {"agree": 14, "disagree": 1}, "on_each_pair's_order": {"agree": 101, "disagree": 3, "too_close_to_tell": 1}}, "PBE0-D3(BJ) against ωB97M-V": {"on_each_member's_sign": {"agree": 14, "disagree": 0, "too_close_to_tell": 1}, "on_each_pair's_order": {"agree": 103, "disagree": 0, "too_close_to_tell": 2}, "mean_difference": 0.0313, "mean_absolute_difference_as_percent_of_the_mean_size": 4.0, "mean_absolute_difference_in_changes_between_members_as_percent_of_their_mean_size": 5.5}, "r²SCAN-D4 against ωB97M-V": {"on_each_member's_sign": {"agree": 14, "disagree": 0, "too_close_to_tell": 1}, "on_each_pair's_order": {"agree": 101, "disagree": 1, "too_close_to_tell": 3}, "mean_difference": -0.014, "mean_absolute_difference_as_percent_of_the_mean_size": 6.7, "mean_absolute_difference_in_changes_between_members_as_percent_of_their_mean_size": 9.2}, "B2GP-PLYP-D3(BJ) against ωB97M-V": {"on_each_member's_sign": {"agree": 14, "disagree": 0, "too_close_to_tell": 1}, "on_each_pair's_order": {"agree": 103, "disagree": 0, "too_close_to_tell": 2}, "mean_difference": 0.124, "mean_absolute_difference_as_percent_of_the_mean_size": 8.3, "mean_absolute_difference_in_changes_between_members_as_percent_of_their_mean_size": 5.7}, "CCSD(T) against ωB97M-V": {"on_each_member's_sign": {"agree": 14, "disagree": 0, "too_close_to_tell": 1}, "on_each_pair's_order": {"agree": 102, "disagree": 1, "too_close_to_tell": 2}, "mean_difference": 0.0953, "mean_absolute_difference_as_percent_of_the_mean_size": 7.3, "mean_absolute_difference_in_changes_between_members_as_percent_of_their_mean_size": 7.1}}}]}